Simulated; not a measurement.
{"formula": "C10H6Br4Cl2CoN2", "space_group": "P-4b2", "property": "relaxed structure and formation energy", "method": {"name": "r²SCAN+rVV10", "program": "dft", "known_error": "On molecular and organic crystals with hydrogen in our tests, none with a Hubbard U, it put 14 formation energies 0.1 eV per atom below their measured enthalpies, and made volumes 5% too small, on average. Its competing phases and elements may have used any of our builds. Put on one zero, their energies agreed within 0.13 meV per atom in nine of ten, but about one magnetic run in fifty ended in another state."}, "notes": ["The hull is built from a list of measured and predicted phases of these elements, in the same method. Most of those were relaxed by a learned potential and then loosely by DFT, which in a few left the potential's cell as it was.", "In our tests the cohesive energies of 22 transition metals missed by 0.4 eV per atom on average, and a compound carries its elements' errors in proportion.", "The formation energy leaves out zero-point energy, which matters with so much hydrogen.", "An organic compound can lie far above the hull and still keep, since its bonds change only over high barriers.", "The groups are judged by their atoms' distances, and leave out bonds to metals.", "A label such as C1 counts that element's sites, in the structure's order.", "Our list of phases has no other structure of this formula, so none was compared.", "Its gap is called direct or indirect in the zone of the magnetic cell, which is twice as large as the crystal's primitive cell and folds its bands.", "Without a U, the gap in r²SCAN+rVV10 of a compound with moments on an open d shell can be several times too narrow.", "r²SCAN+rVV10 can choose the wrong magnetic order, or give one to a crystal that really has none."], "caution": "Some of these results are doubtful; see the notes after them.", "values": {"formation_energy_eV_per_atom": -0.089, "energy_above_hull_meV_per_atom": 264, "cohesive_energy_eV_per_atom": 4.66, "band_gap_eV": 1.75, "gap_is_direct": true, "least_direct_gap_eV": 1.75, "density_g_per_cm3": 2.89, "volume_Å3_per_atom": 13.86, "magnetic_order": "antiferromagnetic", "kind_of_order_is_decided_in_this_method": true, "net_moment_μB_per_formula_unit": 0.0, "covalent_groups_of_non_metals_per_formula_unit": {"C5H3Br2N": 2}, "dimensions_of_bonding": 1, "is_polar": false, "nearest_neighbours_Å": {"C–H": 1.08, "C–N": 1.34, "C–C": 1.38, "C–Br": 1.89, "Co–N": 2.16, "Co–Cl": 2.47}, "neighbours": {"Co": "2 N at 2.16 Å (180° apart) and 4 Cl at 2.47 Å [CoN₂Cl₄ octahedron, angles 83 to 97°]", "C1": "1 H at 1.08 Å and 2 C at 1.38 Å (C–C–C 116°)", "C2": "1 H at 1.08 Å, 1 N at 1.34 Å and 1 C at 1.39 Å (N–C–C 121°)", "C3": "2 C at 1.38 and 1.39 Å (121° apart) and 1 Br at 1.89 Å", "N": "2 C at 1.34 Å (119° apart) and 1 Co at 2.16 Å", "H1 and H2": "1 C at 1.08 Å", "Br": "1 C at 1.89 Å", "Cl": "2 Co at 2.47 Å (97° apart)"}, "shortest_distances_of_other_pairs_Å": {"Co–Co": 3.69}, "lowest_mixture_of_other_formulas": [{"formula": "NH4Br3", "space_group": "Pnma", "share_of_atoms": 0.4, "formation_energy_eV_per_atom": -0.467, "structure_is_by_analogy": true}, {"formula": "C", "share_of_atoms": 0.4}, {"formula": "CoCl2", "space_group": "R-3m", "share_of_atoms": 0.12, "formation_energy_eV_per_atom": -1.074, "structure_is_from": "the Materials Project"}, {"formula": "NH4Br", "space_group": "P-43m", "share_of_atoms": 0.06, "formation_energy_eV_per_atom": -0.6, "structure_is_from": "the Materials Project"}, {"formula": "N2", "space_group": "P4_2/mnm", "share_of_atoms": 0.02, "formation_energy_eV_per_atom": -0.047, "structure_is_from": "the Materials Project"}], "energy_above_that_mixture_meV_per_atom": 264}, "structure": {"cell": {"a": 13.712, "c": 3.686}, "sites": [["Co", "2c", 0, 0.5, 0], ["C", "4g", 0.2445, 0.7445, 0], ["C", "8i", 0.0908, 0.298, 0.1132], ["C", "8i", 0.1616, 0.2258, 0.1199], ["N", "4g", 0.3886, 0.8886, 0], ["H", "4g", 0.1887, 0.6887, 0], ["H", "8i", 0.0171, 0.2843, 0.2037], ["Br", "8i", 0.1003, 0.8696, 0.7038], ["Cl", "4h", 0.0845, 0.5845, 0.5]], "relaxed_in": "r²SCAN+rVV10", "before_relaxation": {"source": "a measured one from the Crystallography Open Database", "space_group": "P-4b2", "cell": {"a": 13.787, "c": 3.744}, "sites": [["Co", "2c", 0, 0.5, 0], ["C", "4g", 0.2443, 0.7443, 0], ["C", "8i", 0.0927, 0.2966, 0.1146], ["C", "8i", 0.1629, 0.2254, 0.1183], ["N", "4g", 0.3874, 0.8874, 0], ["H", "4g", 0.1956, 0.6956, 0], ["H", "8i", 0.0291, 0.2816, 0.1943], ["Br", "8i", 0.1016, 0.869, 0.708], ["Cl", "4h", 0.0856, 0.5856, 0.5]]}}, "measured": ["Measured at 150 K: a = 13.787 Å and c = 3.744 Å (Clemente-Juan et al., CrystEngComm, 2010; COD 7212670). The relaxed volume is 2.6% smaller. In the measured cell, the relaxed fractional coordinates put every atom but H within 0.04 Å of its measured place, and every H within 0.18 Å. A measured place of H is often rough, above all where it was found with X-rays, which hardly see H and put it too near the atom that it is bonded to."], "notes_on_the_results": {"notes": ["DFT reaches this structure both by itself and after a learned potential has taken the relaxation's first steps. No distortion of lower symmetry was looked for, except any that an order of spins or orbitals brings, so the crystal may be unstable against one.", "Through its 2 N and 4 Cl, Co shares edges with 2 Co. That count leaves out C and Br.", "The strongest bonds, judged by their lengths, form chains, and the shortest contact between those is H–Cl at 2.73 Å. Between atoms other than H it is Br–Br at 3.53 Å.", "The formation energy is relative to ferromagnetic fcc Co (lower in r²SCAN+rVV10 than its usual form), graphite, N₂ molecules, H₂ molecules, solid Br₂ and Cl₂ molecules.", "In its magnetic order, a distortion strains the crystal by up to 0.3% and shifts atoms by up to 0.03 Å, which is averaged out in the structure that is given."]}, "run_times": {"relaxation_and_ground_state": ["The learned potential PET-OMat, first guess at the structure, which DFT may not use (50 atoms): 22 s on 4 vCPUs (AMD EPYC).", "r²SCAN+rVV10 single point, 18 runs (spin-polarised): from 27 s (50 atoms, 12 k-points, light settings) to 83 s (100 atoms, 8 k-points, light settings) on 16 vCPUs (AMD EPYC), summing to 15 min.", "r²SCAN+rVV10 relaxation, 9 runs (spin-polarised): from 38 s (50 atoms, 32 k-points, 2 steps) to 5.0 min (100 atoms, 48 k-points, 2 steps) on 16 vCPUs (AMD EPYC), summing to 24 min.", "r²SCAN+rVV10 single point, 10 runs (spin-polarised): from 24 s (50 atoms, 16 k-points, light settings) to 2.2 min (100 atoms, 24 k-points, light settings) on 16 vCPUs (AMD EPYC), summing to 9.2 min.", "r²SCAN+rVV10 single point, 2 runs (50 atoms, light settings): 24 s (8 k-points) and 32 s (16 k-points) on 4 vCPUs (AMD EPYC).", "r²SCAN+rVV10 relaxation, 14 runs (spin-polarised): from 2.5 min (50 atoms, 56 k-points, 2 steps) to 2.2 h (100 atoms, 28 k-points, 14 steps) on 16 vCPUs (AMD EPYC), summing to 3.7 h.", "r²SCAN+rVV10 relaxation, with its SCF unconverged (50 atoms, 12 k-points, spin-polarised, 1 step): 4.3 min on 16 vCPUs (AMD EPYC).", "r²SCAN+rVV10 single point with band energies, 2 runs (100 atoms, 45 k-points, spin-polarised): 3.9 min (bands at 5 k-points) and 4.7 min (bands at 22 k-points) on 16 vCPUs (AMD EPYC).", "Together these used 75 vCPU-hours."]}}